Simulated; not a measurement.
{"formula": "NH4VP2O7", "space_group": "P2_1/c", "property": "electric field gradients and quadrupole couplings", "method": {"name": "r²SCAN+U (U = 1 eV on V)", "program": "dft", "known_error": "In our tests on 74 crystals, none a known magnet or with a U, 83 quadrupole couplings lay typically 10% from the measured ones, but small ones can be far off, and in four salts with nearly degenerate d orbitals Fe's Mössbauer splittings were mostly 1.6 to 3 times too large."}, "notes": ["The gradients are for atoms at rest. Vzz is the tensor's principal value of largest size. A coupling is the size of eQVzz/h, for the isotope's tabulated quadrupole moment Q (Stone, IAEA, INDC(NDS)-0833, 2021). A site's number counts its element's sites in the structure's order.", "The gradients are those of the magnetic state, whose order, uneven filling of the orbitals or slight distortion can give a site a gradient or an asymmetry that the structure's symmetry forbids. Where it makes a site's atoms differ, the largest is given. An NQR line leaves out the hyperfine field of that order, which would split it.", "Our tests had no ²H, and no ¹⁴N in a molecule. Where water or a CH₃, NH₃ or NH₄ group turns, a measured coupling is an average, and can be far smaller.", "The remaining notes are on the crystal's structure and ground state.", "In our tests on oxides, the gap in r²SCAN with a U missed measured ones by 0.5 eV on average, and was about as often too wide as too narrow.", "r²SCAN+U can choose the wrong magnetic order, or give one to a crystal that really has none."], "caution": "Some of these results are doubtful; see the notes after them.", "values": {"sites": {"N": {"Vzz_1e21_V_per_m2": 0.96, "asymmetry": 0.86, "isotope": "14N", "quadrupole_coupling_size_MHz": 0.477, "highest_NQR_line_MHz": 0.461}, "H1": {"Vzz_1e21_V_per_m2": 3.32, "asymmetry": 0.02, "isotope": "2H", "quadrupole_coupling_size_MHz": 0.229, "highest_NQR_line_MHz": 0.173}, "H2": {"Vzz_1e21_V_per_m2": 3.2, "asymmetry": 0.03, "isotope": "2H", "quadrupole_coupling_size_MHz": 0.221, "highest_NQR_line_MHz": 0.167}, "H3": {"Vzz_1e21_V_per_m2": 2.68, "asymmetry": 0.02, "isotope": "2H", "quadrupole_coupling_size_MHz": 0.185, "highest_NQR_line_MHz": 0.14}, "H4": {"Vzz_1e21_V_per_m2": 2.51, "asymmetry": 0.02, "isotope": "2H", "quadrupole_coupling_size_MHz": 0.173, "highest_NQR_line_MHz": 0.131}, "V": {"Vzz_1e21_V_per_m2": -8.39, "asymmetry": 0.02, "Vzz_axis": "towards a neighbouring O", "isotope": "51V", "quadrupole_coupling_size_MHz": 10.6, "highest_NQR_line_MHz": 2.26}, "P1": {"Vzz_1e21_V_per_m2": 4.92, "asymmetry": 0.15}, "P2": {"Vzz_1e21_V_per_m2": 5.17, "asymmetry": 0.17}, "O1": {"Vzz_1e21_V_per_m2": 9.19, "asymmetry": 0.27, "isotope": "17O", "quadrupole_coupling_size_MHz": 5.69, "highest_NQR_line_MHz": 1.68}, "O2": {"Vzz_1e21_V_per_m2": 8.95, "asymmetry": 0.2, "isotope": "17O", "quadrupole_coupling_size_MHz": 5.54, "highest_NQR_line_MHz": 1.65}, "O3": {"Vzz_1e21_V_per_m2": 9.99, "asymmetry": 0.34, "isotope": "17O", "quadrupole_coupling_size_MHz": 6.19, "highest_NQR_line_MHz": 1.82}, "O4": {"Vzz_1e21_V_per_m2": 10.0, "asymmetry": 0.03, "isotope": "17O", "quadrupole_coupling_size_MHz": 6.19, "highest_NQR_line_MHz": 1.86}, "O5": {"Vzz_1e21_V_per_m2": 12.8, "asymmetry": 0.55, "isotope": "17O", "quadrupole_coupling_size_MHz": 7.89, "highest_NQR_line_MHz": 2.25}, "O6": {"Vzz_1e21_V_per_m2": 9.36, "asymmetry": 0.15, "isotope": "17O", "quadrupole_coupling_size_MHz": 5.79, "highest_NQR_line_MHz": 1.73}, "O7": {"Vzz_1e21_V_per_m2": 9.03, "asymmetry": 0.46, "isotope": "17O", "quadrupole_coupling_size_MHz": 5.59, "highest_NQR_line_MHz": 1.62}}}, "structure": {"cell": {"a": 7.472, "b": 10.155, "c": 8.264, "beta": 106.15}, "sites": [["N", "4e", 0.1861, 0.176, 0.0553], ["H", "4e", 0.1131, 0.2595, 0.0119], ["H", "4e", 0.201, 0.1235, 0.9545], ["H", "4e", 0.1101, 0.1194, 0.1164], ["H", "4e", 0.3162, 0.3029, 0.6362], ["V", "4e", 0.2384, 0.6036, 0.2585], ["P", "4e", 0.1337, 0.5977, 0.8293], ["P", "4e", 0.4391, 0.6319, 0.6875], ["O", "4e", 0.0021, 0.5016, 0.2751], ["O", "4e", 0.0887, 0.7361, 0.7575], ["O", "4e", 0.146, 0.5927, 0.0138], ["O", "4e", 0.3207, 0.6078, 0.5095], ["O", "4e", 0.3349, 0.5578, 0.8093], ["O", "4e", 0.3689, 0.0695, 0.7716], ["O", "4e", 0.4561, 0.7235, 0.2391]], "relaxed_in": "r²SCAN+U (U = 1 eV on V)", "starting_structure": "a calculated one from the Materials Project"}, "ground_state": {"method": "r²SCAN+U", "program": "dft", "energy_above_hull_meV_per_atom": 0, "magnetic_order": "ferromagnetic", "kind_of_order_is_decided_in_this_method": false}, "notes_on_the_results": {"notes": ["Among the atoms of V, Vzz lies along 2 different directions.", "By Löwdin's projections, V's d orbitals hold 3.15 electrons, and dxy + dx²−y² − (dxz + dyz)/2 − dz² is −0.72, with z along the axis of Vzz. These counts move charge from anions to cations, so they compare only between sites with like neighbours, and to about 0.03 electron. A positive imbalance makes Vzz more positive, but uneven p orbitals, which aren't counted, often outweigh it.", "Where the asymmetry is near 1, Vzz's sign and axis say little.", "The remaining notes are on the crystal's structure and ground state.", "The magnetic order is undecided, since the lowest states are too close to rank with confidence.", "The gap depends on the order: in r²SCAN+U and on the same k-points, another state, with opposed spins and no net moment, has a gap that is 0.07 eV wider.", "The electrons with a U may settle in several states, and this is the lowest that a search found in this cell."]}, "run_times": {"this_property": ["r²SCAN+U single point with electric field gradients (60 atoms, 72 k-points, spin-polarised): 1.7 min on 16 vCPUs (AMD EPYC).", "r²SCAN+U single point (60 atoms, 72 k-points, spin-polarised): 2.5 min on 16 vCPUs (AMD EPYC).", "Together these used 67 vCPU-minutes."]}}